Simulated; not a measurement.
{"formula": "CsAsPo2", "space_group": "R-3m", "property": "spin–orbit splittings at the band edges", "method": {"name": "r²SCAN with spin–orbit coupling", "program": "dft", "known_error": "In our tests on 11 semiconductors with no atom heavier than tellurium, r²SCAN's split-off energies were typically 5% under the measured ones (in Carrier and Wei, arXiv:cond-mat/0403409), while its gaps are usually too narrow, and its spin splittings have had only one test against measurement (Sakano et al., arXiv:1205.3005)."}, "notes": ["The bands, and so the gap, were made self-consistent with spin–orbit coupling, with no atom moved.", "The remaining notes are on the crystal's structure and ground state.", "Nearly all the compounds of Po from which the hull is built are copies of like elements' compounds, so a missing competing phase is likelier than usual.", "Without spin–orbit coupling, the gap in r²SCAN+rVV10 of a compound of Pb, Bi or Po can be far wider than the real one, as it is in PbTe and Bi₂Te₃.", "With spin–orbit coupling a gap in r²SCAN+rVV10 is usually too narrow, so it needn't be nearer the real one than the gap without."], "structure": {"cell": {"a": 4.388, "c": 27.224}, "sites": [["Cs", "3a", 0, 0, 0], ["As", "3b", 0, 0, 0.5], ["Po", "6c", 0, 0, 0.2263]], "relaxed_in": "r²SCAN+rVV10", "starting_structure": "a guess, made by putting other elements into a structure that a learned potential had relaxed, and scaling its cell"}, "values": {"r²SCAN_gap_without_the_coupling_eV": 0.31, "r²SCAN_gap_with_the_coupling_eV": 0.0}, "ground_state": {"method": "r²SCAN+rVV10", "program": "dft", "energy_above_hull_meV_per_atom": 182, "magnetic_order": "none"}, "notes_on_the_results": {"notes": ["With the coupling any gap is under 0.05 eV in this functional, so there are no band edges to tell of.", "The remaining notes are on the crystal's structure and ground state.", "Another structure of this formula, one built by analogy with a form of CsAsTe₂, in space group P2_1/c, lies 83 meV per atom below the crystal."]}, "run_times": {"this_property": ["r²SCAN single point, 2 runs (4 atoms): 5 s (64 k-points) and 14 s (338 k-points) on 4 vCPUs.", "r²SCAN single point with band energies, 2 runs (4 atoms, 196 k-points): 14 s (bands at 29 k-points) and 21 s (bands at 89 k-points) on 4 vCPUs (Intel Xeon).", "r²SCAN+SOC single point with band energies (4 atoms, 100 k-points, with a search for the band edges over many further k-points): 80 s on 16 vCPUs (Intel Xeon).", "Together these used 25 vCPU-minutes."]}}